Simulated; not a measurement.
{"material": "amorphous SiO₂/largely crystalline HfO₂ with an oxide layer of 50% La and 50% Lu, at 3.6×10¹⁴ cations/cm²", "family": "thinner and thicker dipole layers between amorphous silica and largely crystalline hafnia", "design": {"dopant": "Lu", "codopant": "La", "share": 50, "cations": 4}, "added_cations_1e14_per_cm2": {"La": 1.81, "Lu": 1.81}, "method": "Learned potentials made this structure. NEP89 quenched the two films, and PET-MAD relaxed them, and then, with every mass set to 25 u, melted the middle of the stack at 5000 K, held it at 3200 K for 4.5 ps, cooled it to 1400 K in 9 ps and then to 100 K, and relaxed it. r²SCAN at 500 eV (PAW, Γ point, dipole correction) then relaxed it for up to 12 steps, towards 0.12 eV/Å. Atoms tagged 0 stayed where the potentials put them, and those tagged 2 moved as one body. The undoped stacks' and crystalline oxides' values were calculated beforehand in the DFT code, with the same PAW files. A threshold shift is the vacuum step of a blank, which is the same stack with a layer of HfO₂, less this stack's. The blank's layer has as many cations as this one. What HSE06 adds to the blank is taken from a blank with eight. No cell was tested for whether bonds still join the silica to the hafnia.", "check_against_measurements": "At this dose the method failed its check. With La, Al and Y, mean shifts from the blank were 0.165 V off, where predicting no shift gives 0.166, though the three came out in the measured order. From the stack with no layer, which wasn't the check's zero, they were 0.05 V off. The measured values were interpolated or scaled from other doses, and the other elements and quantities are unchecked at this one. Measured with La alone, in other stacks: −55 mV for each 10¹⁴/cm² (Suarez-Segovia et al., IEEE Electron Device Letters), and −0.35 V from a cap of unknown dose (Sato et al., VLSI Symposium 2008). No measured shift was compared for Lu.", "limits": "There is no silicon channel, gate metal or fixed charge, and the layer was put at the interface by hand. The potentials have no explicit long-range electrostatics. PET-MAD's energies favour large dipoles more than r²SCAN's do, so it probably exaggerates differences between layers. The slab's free faces can set its gap. The melt's height is fixed by an assumed volume for each oxide, which the added thickness mostly repeats.", "note": "This is one small glass. Its step scatters from glass to glass by 0.6 to 1.2 V, depending on the layer, so only the mean of many is a prediction. A state's shares are as the DFT code divides it among the atoms, and another division would give other shares.", "zero_of_the_shifts": "The blank only adds HfO₂ to HfO₂, which should shift nothing, yet its vacuum step lies 0.21 ± 0.05 V from that of the stack with no layer, for an unknown cause. So the zero of these shifts is unsure by about that much, and those from the blank were mostly more negative than the measured ones.", "threshold_shift_of_all_cells_V": {"mean": -0.319, "standard_error": 0.07, "cells": 128, "mean_from_the_stack_with_no_layer": -0.106}, "r2SCAN": {"vacuum_step_hafnia_less_silica_eV": -2.166, "slab_gap_eV": 3.91, "highest_filled_state_shares": {"O": 0.95, "Si": 0.03, "Hf": 0.02, "La": 0.0, "Lu": 0.0}, "lowest_empty_state_shares": {"O": 0.39, "Si": 0.0, "Hf": 0.61, "La": 0.0, "Lu": 0.0}, "threshold_shift_V": 0.553, "largest_force_left_eV_per_angstrom": 0.09, "dopants": {"La": {"effective_coordination_number": 5.06, "oxygen_bond_angstrom": 2.404, "share_of_its_oxygens_on_Si": 0.91, "share_of_its_oxygens_on_Hf": 0.36}, "Lu": {"effective_coordination_number": 4.91, "oxygen_bond_angstrom": 2.174, "share_of_its_oxygens_on_Si": 0.55, "share_of_its_oxygens_on_Hf": 0.73}}, "Si_O_Si_bridges": 40, "oxygens_on_one_Si": 16, "O_O_bonds": 0}, "structure_from_the_learned_potentials": {"cell_angstrom": [10.5, 10.5, 28.0], "elements": "O O O O O O Si O O O O Si O Si O O O O O O Si Si O O O Si O O Si Si O O Si O O O Si Si O O O Si O Si O Si O O O O O Si Si Si O O Si Si O Si O Si O Si O O O Si O O O Si O Hf Hf O O Hf O Hf Hf O O Hf O O Hf O O O O O Hf Hf Hf O O O O O O Hf O Hf O O O Hf O Hf O Hf Hf Hf O O Hf O O O O O O Hf O O O O O O O O Hf O O O Hf Hf O O Hf Hf O O La O O La O Lu O O O Lu", "tags": "0111001010010010101010111001010000101100101101000110011100100100110111011222112211222222211111112221222212221112211111212111122211211221212221111111111111", "positions_angstrom": [[5.513, 0.102, 5.593], [9.629, 0.869, 10.016], [3.905, 9.958, 16.74], [6.33, 7.16, 10.368], [1.048, 9.253, 6.357], [4.401, 6.578, 8.481], [4.312, 3.596, 9.716], [0.268, 1.223, 5.552], [6.336, 0.174, 10.134], [9.171, 1.807, 7.538], [7.974, 6.078, 5.424], [6.077, 1.391, 11.17], [6.774, 4.021, 6.402], [9.333, 6.546, 8.166], [6.644, 8.64, 12.594], [2.059, 8.61, 8.67], [8.769, 10.107, 12.031], [5.366, 3.629, 8.484], [9.55, 6.641, 9.768], [2.837, 3.448, 9.044], [5.1, 7.681, 9.433], [8.251, 4.642, 6.202], [5.072, 1.606, 15.572], [10.178, 6.13, 12.316], [5.069, 3.905, 13.264], [6.03, 10.327, 8.607], [4.247, 4.987, 6.439], [7.65, 0.221, 14.249], [10.263, 1.562, 8.691], [2.35, 8.701, 10.266], [8.074, 7.434, 7.611], [4.642, 2.486, 6.185], [9.298, 1.867, 5.918], [9.106, 3.44, 5.48], [9.995, 1.943, 12.556], [2.879, 0.58, 6.092], [7.916, 9.44, 13.258], [3.919, 0.457, 15.37], [4.71, 0.629, 8.066], [7.489, 8.835, 5.497], [5.482, 1.081, 12.609], [4.408, 0.924, 6.476], [1.313, 7.664, 10.961], [10.184, 2.852, 13.934], [7.22, 0.104, 7.554], [4.323, 5.084, 12.49], [5.75, 8.758, 8.37], [9.016, 5.047, 7.592], [2.831, 7.26, 6.536], [1.94, 2.876, 11.391], [2.29, 10.113, 11.024], [1.318, 0.357, 6.472], [1.547, 7.996, 7.263], [1.519, 3.625, 10.038], [4.25, 4.765, 10.877], [1.173, 5.178, 10.282], [7.268, 7.373, 6.178], [4.265, 6.544, 6.859], [8.793, 8.409, 14.18], [5.257, 3.793, 6.871], [1.049, 0.831, 8.009], [6.518, 7.122, 11.978], [5.643, 7.14, 6.217], [7.098, 10.354, 5.942], [4.854, 2.287, 10.55], [3.945, 8.251, 10.424], [0.276, 7.023, 7.546], [9.046, 1.11, 11.5], [7.543, 6.14, 12.655], [0.265, 2.996, 9.243], [8.124, 0.929, 5.28], [0.273, 6.396, 10.87], [2.124, 9.914, 18.917], [0.391, 1.734, 22.289], [0.392, 6.989, 22.288], [5.644, 2.887, 22.711], [7.25, 9.479, 16.992], [1.341, 2.428, 16.291], [9.146, 8.138, 22.712], [9.143, 9.574, 21.184], [0.145, 0.33, 18.554], [9.067, 9.711, 19.162], [2.137, 8.136, 22.714], [7.391, 6.99, 22.292], [7.391, 0.485, 20.703], [3.891, 0.484, 20.701], [2.142, 4.323, 21.191], [5.642, 8.138, 22.72], [9.142, 5.696, 22.661], [5.474, 4.259, 18.882], [5.489, 7.754, 15.364], [8.298, 5.995, 16.01], [5.6, 8.302, 17.173], [2.027, 8.434, 17.165], [9.045, 6.175, 14.017], [9.094, 4.703, 18.774], [7.395, 3.211, 20.896], [3.892, 5.736, 20.706], [0.395, 5.727, 20.708], [2.53, 1.264, 15.106], [0.393, 3.202, 20.898], [3.891, 6.987, 22.292], [5.639, 0.447, 22.658], [2.141, 9.572, 21.182], [5.72, 1.571, 18.383], [0.392, 8.451, 20.889], [2.144, 5.694, 22.662], [5.643, 4.327, 21.186], [3.722, 7.631, 18.03], [3.954, 0.488, 18.622], [0.316, 6.363, 14.882], [5.641, 9.575, 21.188], [9.146, 4.325, 21.19], [7.36, 0.273, 18.549], [3.216, 2.031, 17.571], [8.828, 1.036, 17.488], [1.914, 5.455, 15.068], [6.76, 3.661, 16.426], [2.14, 2.884, 22.719], [2.304, 4.711, 19.112], [3.892, 3.21, 20.902], [2.594, 7.435, 15.517], [1.126, 4.412, 16.712], [4.062, 5.706, 18.538], [3.856, 4.762, 16.754], [9.141, 0.444, 22.656], [3.893, 8.458, 20.903], [0.391, 0.477, 20.704], [6.116, 6.573, 17.996], [5.534, 9.623, 19.012], [7.391, 5.737, 20.708], [0.623, 2.139, 18.087], [7.516, 5.173, 17.524], [9.142, 2.886, 22.716], [5.64, 5.696, 22.66], [5.054, 6.592, 12.522], [7.392, 1.741, 22.285], [0.508, 5.263, 18.46], [7.391, 8.458, 20.901], [2.14, 0.442, 22.654], [3.891, 1.737, 22.287], [4.986, 3.089, 17.177], [0.862, 7.084, 17.925], [0.517, 9.822, 16.803], [3.012, 1.234, 12.384], [8.983, 3.936, 14.008], [10.165, 1.753, 15.192], [6.762, 2.606, 14.091], [3.936, 9.966, 14.104], [9.012, 10.167, 15.814], [3.045, 5.634, 13.378], [1.153, 3.535, 14.294], [7.608, 1.978, 11.461], [4.042, 7.871, 13.992]]}, "structure_after_r2SCAN": {"cell_angstrom": [10.5, 10.5, 28.0], "elements": "O O O O O O Si O O O O Si O Si O O O O O O Si Si O O O Si O O Si Si O O Si O O O Si Si O O O Si O Si O Si O O O O O Si Si Si O O Si Si O Si O Si O Si O O O Si O O O Si O Hf Hf O O Hf O Hf Hf O O Hf O O Hf O O O O O Hf Hf Hf O O O O O O Hf O Hf O O O Hf O Hf O Hf Hf Hf O O Hf O O O O O O Hf O O O O O O O O Hf O O O Hf Hf O O Hf Hf O O La O O La O Lu O O O Lu", "tags": "0111001010010010101010111001010000101100101101000110011100100100110111011222112211222222211111112221222212221112211111212111122211211221212221111111111111", "positions_angstrom": [[5.513, 0.102, 5.593], [9.57, 0.791, 9.944], [3.709, 9.535, 16.595], [6.281, 7.028, 10.316], [1.048, 9.253, 6.357], [4.401, 6.578, 8.481], [4.315, 3.512, 9.691], [0.268, 1.223, 5.552], [6.342, 0.08, 10.143], [9.171, 1.807, 7.538], [7.974, 6.078, 5.424], [6.024, 1.278, 11.166], [6.774, 4.021, 6.402], [9.333, 6.546, 8.166], [6.584, 8.421, 12.512], [2.059, 8.61, 8.67], [8.716, 9.881, 11.896], [5.366, 3.629, 8.484], [9.552, 6.648, 9.768], [2.837, 3.448, 9.044], [5.093, 7.678, 9.421], [8.251, 4.642, 6.202], [4.891, 1.215, 15.47], [10.17, 6.052, 12.279], [5.004, 3.676, 13.235], [6.03, 10.327, 8.607], [4.247, 4.987, 6.439], [7.577, -0.035, 14.116], [10.263, 1.562, 8.691], [2.342, 8.679, 10.26], [8.074, 7.434, 7.611], [4.642, 2.486, 6.185], [9.298, 1.867, 5.918], [9.106, 3.44, 5.48], [9.995, 1.652, 12.494], [2.879, 0.58, 6.092], [7.87, 9.202, 13.114], [3.735, 0.072, 15.254], [4.71, 0.629, 8.066], [7.489, 8.835, 5.497], [5.383, 0.924, 12.571], [4.408, 0.924, 6.476], [1.334, 7.627, 10.991], [10.107, 2.557, 13.865], [7.22, 0.104, 7.554], [4.283, 4.864, 12.458], [5.75, 8.758, 8.37], [9.016, 5.047, 7.592], [2.831, 7.26, 6.536], [1.947, 2.905, 11.402], [2.212, 10.101, 10.974], [1.318, 0.357, 6.472], [1.547, 7.996, 7.263], [1.528, 3.622, 10.036], [4.273, 4.655, 10.848], [1.187, 5.181, 10.227], [7.268, 7.373, 6.178], [4.265, 6.544, 6.859], [8.724, 8.155, 14.059], [5.257, 3.793, 6.871], [1.049, 0.831, 8.009], [6.45, 6.905, 11.915], [5.643, 7.14, 6.217], [7.098, 10.354, 5.942], [4.855, 2.191, 10.498], [3.943, 8.246, 10.437], [0.276, 7.023, 7.546], [8.99, 0.913, 11.435], [7.49, 5.888, 12.519], [0.254, 2.969, 9.294], [8.124, 0.929, 5.28], [0.28, 6.371, 10.844], [1.89, 9.41, 18.782], [0.13, 1.172, 22.141], [0.131, 6.427, 22.139], [5.383, 2.325, 22.563], [7.019, 9.029, 16.822], [1.175, 2.026, 16.26], [8.885, 7.577, 22.564], [8.882, 9.012, 21.036], [-0.097, -0.164, 18.429], [8.821, 9.178, 19.011], [1.876, 7.574, 22.566], [7.13, 6.428, 22.144], [7.13, -0.077, 20.555], [3.63, -0.077, 20.553], [1.881, 3.761, 21.043], [5.381, 7.576, 22.572], [8.881, 5.134, 22.513], [5.185, 3.771, 18.783], [5.211, 7.351, 15.2], [8.127, 5.642, 15.91], [5.362, 7.831, 17.009], [1.789, 7.978, 17.034], [8.973, 5.907, 13.905], [8.861, 4.223, 18.642], [7.134, 2.649, 20.748], [3.631, 5.174, 20.558], [0.134, 5.166, 20.56], [2.344, 0.882, 15.032], [0.132, 2.64, 20.75], [3.63, 6.425, 22.144], [5.378, -0.115, 22.51], [1.88, 9.01, 21.034], [5.497, 1.08, 18.262], [0.131, 7.89, 20.741], [1.884, 5.132, 22.514], [5.382, 3.765, 21.038], [3.487, 7.154, 17.876], [3.729, -0.004, 18.487], [0.189, 5.911, 14.87], [5.38, 9.013, 21.04], [8.885, 3.763, 21.042], [7.119, -0.236, 18.413], [3.014, 1.58, 17.5], [8.605, 0.596, 17.431], [1.823, 5.036, 14.987], [6.552, 3.264, 16.343], [1.879, 2.322, 22.571], [2.042, 4.219, 18.976], [3.631, 2.648, 20.753], [2.389, 7.067, 15.386], [0.895, 3.989, 16.602], [3.801, 5.229, 18.404], [3.591, 4.29, 16.605], [8.88, -0.118, 22.508], [3.632, 7.896, 20.755], [0.13, -0.084, 20.556], [5.852, 6.089, 17.834], [5.296, 9.113, 18.871], [7.13, 5.175, 20.56], [0.432, 1.641, 18.016], [7.329, 4.778, 17.382], [8.881, 2.324, 22.568], [5.379, 5.134, 22.512], [5.004, 6.37, 12.5], [7.131, 1.179, 22.137], [0.261, 4.818, 18.328], [7.13, 7.896, 20.753], [1.88, -0.12, 22.506], [3.63, 1.175, 22.139], [4.783, 2.621, 17.079], [0.642, 6.647, 17.841], [0.296, 9.384, 16.66], [2.9, 1.168, 12.375], [8.932, 3.673, 13.881], [9.986, 1.478, 15.135], [6.688, 2.331, 14.056], [3.788, 9.669, 13.936], [8.817, 9.791, 15.703], [2.951, 5.35, 13.293], [1.108, 3.161, 14.185], [7.569, 1.815, 11.511], [3.764, 7.578, 13.813]]}, "run_times": ["melt and quench of 2 cells with the learned potential PET-MAD, 64 runs (154 atoms): 2,233 to 4,545 s each on 4 vCPUs (AMD EPYC, Intel Xeon).", "r²SCAN relaxation, 128 runs (154 atoms): 103 to 852 s each on 16 vCPUs (AMD EPYC, Intel Xeon).", "HSE06 single point, 4 runs (154 atoms): 422 to 694 s each on 16 vCPUs (AMD EPYC)."]}